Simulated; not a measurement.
{"property": "hyperfine couplings of a paramagnetic defect, as ESR and ENDOR would see them", "host": "rutile SnO₂", "formula": "SnO2", "defect": "Sc on a site of Sn", "symbol": "Sc_Sn", "charge": 0, "spin_S": "1/2", "method": "Every coupling is calculated by DFT, and not measured, in the plane-wave PAW program VASP 6.6.1 (a patched build), with the tensors as in Szász, Hornos, Marsman and Gali (Phys. Rev. B 88, 075202). Each is under its method's name: the screened hybrid HSE06; DD-PBE0, an unscreened hybrid with a share of 1/ε∞ = 0.243 of exact exchange (with ε∞ from r²SCAN in our DFT code); the meta-GGA r²SCAN; or the GGA PBEsol. With less exact exchange a trapped carrier tends to spread further. The cell has 120 sites, on r²SCAN's lattice from our DFT code, with the Γ point alone, a cutoff of 400 eV and the PAW files O, Sc_sv and Sn_d_GW. The starting structure and the spin came from an earlier search over sites, shapes and spins, in r²SCAN and HSE06 in our DFT code. HSE06 relaxed it at that spin, aiming at forces under 0.05 eV/Å. Each method was then made self-consistent at that one structure and spin, from HSE06's orbitals. The contact term includes VASP's perturbative term for the core's polarisation at O and Sc, which VASP finds with a GGA's potential in every method. It leaves out the frozen core's polarisation at Sn. The calculation is scalar-relativistic, with no spin–orbit coupling, and so has no g shift and no orbital term. It has no vibrations either. Nuclear spins, moments and abundances are from EasySpin's table, after Stone (IAEA INDC(NDS)-0658 and 0650).", "lab_check": "For nuclei other than transition-metal guests' own, the method passed its check against 73 measured couplings of 45 centres: HSE06's median error in a coupling's size was 7%, with 65 within 30%. DD-PBE0's was 7%, r²SCAN's 10% and PBEsol's 19%. HSE06's median error in 16 measured quadrupole couplings' sizes was 8%, and 58 of 71 centres had the point group of their source's model. Signs weren't checked, and many of the measured values were read from abstracts or from others' tables. Another 8 measured centres have no finished calculation.", "known_error": "In tests in HSE06 on a few centres, the largest coupling of the atom with the most spin changed by up to 7% in a cell twice as large (5 centres, in SiC, AlN, Si₃N₄ and HfO₂), by up to 3% with a higher cutoff and finer grids (9 centres), and by under 1% when relaxed further (10). In the first two of those tests, weaker couplings changed by up to 11% and 6%. All of those were at the Γ point. For five more centres in smaller cells of InGaZnO₄, In₂O₃ and ZnO, three of them at a mean-value point, the higher cutoff and finer grids changed none by over 4%. In narrower gaps the spin reaches further, and the errors are larger: for Se⁺ in Si, in PBEsol, 512 sites on a mesh changed the nearest Si's coupling by about 20%, and a weaker one by over a factor of two. Each PAW file was tested on a few small radicals or free ions, against all-electron X2C in PySCF in the same functional, with the coupling's operator by our own code. Each isotope below has VASP's error in a for the worst test with s-like spin, and for the worst with pure p or d spin, whose a comes from polarisation alone, where there was such a test. Those errors are percentages of the all-electron HSE06 value, and a positive one lies on the side away from zero. With p or d spin, much of r²SCAN's and PBEsol's difference from HSE06 in a is this error in the core's treatment, so b and the atoms' spins compare the functionals more fairly. The field gradients weren't tested in that way. Quadrupole couplings of B, Zn, Ga, Ge and In may be somewhat off. Searching 47 defects again, with three times the random moves, found a state that was over 0.1 eV lower at 5 of their 154 stable charges (3%), all in oxides.", "definitions": "Couplings are for H = S·A·I, with the state's whole spin S, and include the sign of the isotope's magnetic moment. The isotropic part a is the contact term. The axial part b is half of the dipolar principal value of largest size, so an axial tensor has a + 2b along its axis and a − b across it. At g = 2, 28.0 MHz splits a line by 1 mT. Vzz is the electric field gradient's principal value of largest size, and η is |Vxx − Vyy|/|Vzz|. In the methods other than HSE06, b and Vzz are from the principal values whose axes lie nearest to HSE06's. An atom's spin is the net spin, in electrons, of all the space that is nearer to it than to any other atom, so a vacancy's is shared among its neighbours. The parts by angular momentum are those within its PAW sphere, which misses much of a diffuse orbital and can take in some of a neighbour's. Places are in Å from the defect's middle. They and the axes are in the Cartesian frame of the primitive cell below. A small v is a vacancy.", "structure_in_HSE06": {"in_words": "One Sc lies on a 6-fold site of Sn, with 6 O at 2.02 to 2.26 Å.", "atoms_as_element_x_y_z_spin": ["Sc 0.00 0.00 0.00 -0.01", "O 0.87 -0.87 -1.60 0.00", "O 1.37 1.57 0.10 0.02", "O -1.57 -1.38 0.10 0.02", "O 0.85 -0.85 1.73 0.01", "O -1.01 1.01 -1.55 0.00", "O -1.04 1.04 1.72 0.88"]}, "spin_on_all_atoms_by_element": {"HSE06": {"O": 1.02, "Sc": -0.01, "Sn": -0.02}, "DD-PBE0": {"O": 1.02, "Sc": -0.01, "Sn": -0.01}, "r²SCAN": {"O": 1.04, "Sc": -0.01, "Sn": -0.03}, "PBEsol": {"O": 1.04, "Sc": -0.01, "Sn": -0.03}}, "isotopes": {"⁴⁵Sc": {"I": "7/2", "γ/2π_MHz/T": 10.359, "Q_barn": -0.22, "natural_abundance_percent": 100.0, "tests_on_radicals": {"with pure d spin": {"all_electron_a_in_HSE06_MHz": -230, "VASP's_error_percent": {"HSE06": 3, "r²SCAN": -24, "PBEsol": 4}}, "with s-like spin": {"all_electron_a_in_HSE06_MHz": 1569, "VASP's_error_percent": {"HSE06": -4, "r²SCAN": 1, "PBEsol": -4}}, "VASP's_error_in_b_in_HSE06_percent": 13}}, "¹⁷O": {"I": "5/2", "γ/2π_MHz/T": -5.774, "Q_barn": -0.0256, "natural_abundance_percent": 0.038, "tests_on_radicals": {"with s-like spin": {"all_electron_a_in_HSE06_MHz": -275, "VASP's_error_percent": {"HSE06": 3, "r²SCAN": 15, "PBEsol": 6}}, "with pure p spin": {"all_electron_a_in_HSE06_MHz": -58.8, "VASP's_error_percent": {"HSE06": 5, "r²SCAN": 69, "PBEsol": 19}}, "VASP's_error_in_b_in_HSE06_percent": 2}}, "¹¹⁹Sn": {"I": "1/2", "γ/2π_MHz/T": -15.966, "natural_abundance_percent": 8.59, "tests_on_radicals": {"with s-like spin": {"all_electron_a_in_HSE06_MHz": -4108, "VASP's_error_percent": {"HSE06": -2, "r²SCAN": -3, "PBEsol": 4}}, "with pure p spin": {"all_electron_a_in_HSE06_MHz": -1134, "VASP's_error_percent": {"HSE06": -9, "r²SCAN": -22, "PBEsol": 8}}, "VASP's_error_in_b_in_HSE06_percent": 0}}}, "about_the_shells": "No symmetry was imposed on the runs. The approximate point group has those of the crystal's operations that keep the nearby atoms within 0.07 Å (0.2 Å in a flexible network, if its bonds match), and the main spins and their couplings within 15%, in HSE06 or on a mesh if one was run. Spins and tensors are averaged over it, since the supercell and its k-point often have less symmetry than the defect. Where they split like nuclei by more than that, the group found is too low. A shell is the nuclei of one element that lie about as far from the defect's middle and whose principal values match within about 5% of the largest, by symmetry or by chance. Its values are their mean, and its place, neighbours and axis are those of one of them. Only the defect's own atoms, those with the most spin and the most strongly coupled are given, and none that lies nearly as close to the defect's image in the next cell. The values are for one frozen structure, whose spin can be gathered on fewer atoms than ESR finds. A real centre that hops or tunnels between like distortions shows their average, and one on another of the host's sites may differ.", "approximate_point_group": "Cs", "shells": [{"nucleus": "⁴⁵Sc", "count": 1, "role": "the defect's own", "place_Å": "0.00 0.00 0.00", "from_the_nearest_atom_with_the_most_spin_Å": 2.26, "neighbours": "6 O at 2.02 to 2.26 Å", "spin_on_each_atom": {"HSE06": -0.009, "DD-PBE0": -0.009, "r²SCAN": -0.011, "PBEsol": -0.009}, "spin_in_its_sphere_in_HSE06": {"s": -0.001, "p": -0.002, "d": -0.008}, "isotropic_a_MHz": {"HSE06": -10.6, "DD-PBE0": -10.6, "r²SCAN": -12.0, "PBEsol": -6.41}, "core's_part_of_a_in_HSE06_MHz": 1.15, "axial_b_MHz": {"HSE06": 0.29, "DD-PBE0": 0.29, "r²SCAN": 0.31, "PBEsol": 0.15}, "principal_values_in_HSE06_MHz": [-11.1, -10.7, -10.1], "axis_of_b_in_HSE06": "0.13 -0.13 0.98", "quadrupole_coupling_eQVzz/h_MHz": {"HSE06": -21.3, "DD-PBE0": -21.3, "r²SCAN": -19.7, "PBEsol": -17.9}, "η_in_HSE06": 0.09}, {"nucleus": "¹⁷O", "count": 1, "role": "the one with the most spin in HSE06", "place_Å": "-1.04 1.04 1.72", "neighbours": "2 Sn at 2.16 to 2.18 Å and 1 Sc at 2.26 Å", "spin_on_each_atom": {"HSE06": 0.884, "DD-PBE0": 0.882, "r²SCAN": 0.647, "PBEsol": 0.425}, "spin_in_its_sphere_in_HSE06": {"s": 0.013, "p": 0.702}, "isotropic_a_MHz": {"HSE06": -50.5, "DD-PBE0": -50.0, "r²SCAN": -76.2, "PBEsol": -15.7}, "core's_part_of_a_in_HSE06_MHz": 111, "axial_b_MHz": {"HSE06": -129, "DD-PBE0": -129, "r²SCAN": -96.1, "PBEsol": -60.5}, "principal_values_in_HSE06_MHz": [-309, 80.2, 77.6], "axis_of_b_in_HSE06": "0.71 0.71 0.00", "quadrupole_coupling_eQVzz/h_MHz": {"HSE06": -13.7, "DD-PBE0": -13.7, "r²SCAN": -8.54, "PBEsol": -3.17}, "η_in_HSE06": 0.34}, {"nucleus": "¹¹⁹Sn", "count": 1, "place_Å": "-2.56 2.56 1.68", "from_the_nearest_atom_with_the_most_spin_Å": 2.16, "neighbours": "6 O at 2.00 to 2.16 Å", "spin_on_each_atom": {"HSE06": -0.006, "DD-PBE0": -0.006, "r²SCAN": -0.007, "PBEsol": -0.005}, "spin_in_its_sphere_in_HSE06": {"s": -0.003, "p": -0.006, "d": -0.003, "f": 0.001}, "isotropic_a_MHz": {"HSE06": 118, "DD-PBE0": 117, "r²SCAN": 134, "PBEsol": 132}, "axial_b_MHz": {"HSE06": 4.79, "DD-PBE0": 4.73, "r²SCAN": 4.43, "PBEsol": 2.82}, "principal_values_in_HSE06_MHz": [127, 115, 111], "axis_of_b_in_HSE06": "-0.71 0.71 -0.04"}, {"nucleus": "¹¹⁹Sn", "count": 1, "place_Å": "0.00 0.00 3.34", "from_the_nearest_atom_with_the_most_spin_Å": 2.18, "neighbours": "6 O at 2.01 to 2.18 Å", "spin_on_each_atom": {"HSE06": -0.006, "DD-PBE0": -0.006, "r²SCAN": -0.007, "PBEsol": -0.005}, "spin_in_its_sphere_in_HSE06": {"s": -0.003, "p": -0.006, "d": -0.003, "f": 0.001}, "isotropic_a_MHz": {"HSE06": 101, "DD-PBE0": 101, "r²SCAN": 122, "PBEsol": 132}, "axial_b_MHz": {"HSE06": 5.49, "DD-PBE0": 5.44, "r²SCAN": 4.89, "PBEsol": 3.19}, "principal_values_in_HSE06_MHz": [112, 98.0, 92.0], "axis_of_b_in_HSE06": "0.56 -0.56 0.61"}, {"nucleus": "¹¹⁹Sn", "count": 2, "place_Å": "2.27 2.47 -1.51", "from_the_nearest_atom_with_the_most_spin_Å": 4.84, "neighbours": "6 O at 2.05 to 2.07 Å", "spin_on_each_atom": {"HSE06": 0.0, "DD-PBE0": 0.0, "r²SCAN": -0.001, "PBEsol": -0.001}, "spin_in_its_sphere_in_HSE06": {"d": 0.001}, "isotropic_a_MHz": {"HSE06": 18.4, "DD-PBE0": 18.2, "r²SCAN": 33.2, "PBEsol": 27.9}, "axial_b_MHz": {"HSE06": -0.98, "DD-PBE0": -1.0, "r²SCAN": -0.46, "PBEsol": -0.21}, "principal_values_in_HSE06_MHz": [19.4, 19.4, 16.5], "axis_of_b_in_HSE06": "-0.51 -0.45 0.73"}, {"nucleus": "¹¹⁹Sn", "count": 2, "place_Å": "-2.47 -2.29 4.88", "from_the_nearest_atom_with_the_most_spin_Å": 4.8, "neighbours": "6 O at 2.06 to 2.08 Å", "spin_on_each_atom": {"HSE06": 0.0, "DD-PBE0": 0.0, "r²SCAN": 0.0, "PBEsol": -0.001}, "isotropic_a_MHz": {"HSE06": 15.8, "DD-PBE0": 15.6, "r²SCAN": 26.0, "PBEsol": 24.5}, "axial_b_MHz": {"HSE06": -0.72, "DD-PBE0": -0.73, "r²SCAN": -0.34, "PBEsol": -0.15}, "principal_values_in_HSE06_MHz": [16.6, 16.5, 14.3], "axis_of_b_in_HSE06": "-0.45 -0.58 0.68"}, {"nucleus": "¹¹⁹Sn", "count": 1, "place_Å": "2.29 -2.29 1.69", "from_the_nearest_atom_with_the_most_spin_Å": 4.71, "neighbours": "6 O at 2.04 to 2.07 Å", "spin_on_each_atom": {"HSE06": 0.0, "DD-PBE0": 0.0, "r²SCAN": -0.001, "PBEsol": -0.001}, "isotropic_a_MHz": {"HSE06": 12.7, "DD-PBE0": 12.6, "r²SCAN": 22.9, "PBEsol": 27.7}, "axial_b_MHz": {"HSE06": 0.27, "DD-PBE0": 0.26, "r²SCAN": 0.39, "PBEsol": 0.33}, "principal_values_in_HSE06_MHz": [13.3, 12.5, 12.4], "axis_of_b_in_HSE06": "-0.70 0.70 -0.12"}, {"nucleus": "¹⁷O", "count": 2, "place_Å": "1.37 1.57 0.10", "from_the_nearest_atom_with_the_most_spin_Å": 2.95, "neighbours": "2 Sn at 2.03 to 2.05 Å and 1 Sc at 2.09 Å", "spin_on_each_atom": {"HSE06": 0.022, "DD-PBE0": 0.023, "r²SCAN": 0.042, "PBEsol": 0.044}, "spin_in_its_sphere_in_HSE06": {"s": 0.001, "p": 0.021}, "isotropic_a_MHz": {"HSE06": -3.83, "DD-PBE0": -3.76, "r²SCAN": -5.97, "PBEsol": -2.45}, "core's_part_of_a_in_HSE06_MHz": 3.37, "axial_b_MHz": {"HSE06": -4.23, "DD-PBE0": -4.27, "r²SCAN": -7.11, "PBEsol": -6.8}, "principal_values_in_HSE06_MHz": [-12.3, 0.45, 0.34], "axis_of_b_in_HSE06": "0.90 -0.13 -0.42", "quadrupole_coupling_eQVzz/h_MHz": {"HSE06": 5.01, "DD-PBE0": 4.99, "r²SCAN": 4.37, "PBEsol": 4.36}, "η_in_HSE06": 0.7}], "agreement_between_methods": {"about": "Each is against HSE06. The overlap is 1 − Σ|s − s′|/Σ(|s| + |s′|) over all atoms, and is 1 where their spins are the same. The counts and the mean are over the shells above that have a principal value of 5 MHz or more in HSE06, and the mean is of the changes' sizes, in the principal value whose axis lies nearest to that of HSE06's largest. DD-PBE0 has nearly HSE06's share of exact exchange in this host, so their agreement is little test.", "DD-PBE0": {"overlap_of_the_atoms'_spins": 1.0, "shells_with_the_same_sign_of_a": "8 of 8", "same_strongest_shell": true, "mean_change_in_the_largest_principal_value_percent": 0}, "r²SCAN": {"overlap_of_the_atoms'_spins": 0.76, "shells_with_the_same_sign_of_a": "8 of 8", "same_strongest_shell": true, "mean_change_in_the_largest_principal_value_percent": 41}, "PBEsol": {"overlap_of_the_atoms'_spins": 0.56, "shells_with_the_same_sign_of_a": "8 of 8", "same_strongest_shell": false, "mean_change_in_the_largest_principal_value_percent": 46}}, "host_crystal": {"space_group": "P4_2/mnm", "primitive_cell_Å": ["0.0000 0.0000 3.2007", "4.7596 0.0000 0.0000", "0.0000 4.7596 0.0000"], "supercell_matrix": [[-2, 2, -1], [2, -1, -2], [-2, -2, 1]], "nearest_image_Å": 12.4}, "run_times": ["a rough start in PBEsol or PBEsol+U, an HSE06 relaxation, and the couplings in HSE06 and then in the three other methods, in VASP (120 atoms): 7,932 s on 16 vCPUs (AMD EPYC)."]}